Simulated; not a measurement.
{"formula": "Tl3AuO6", "space_group": "P-1", "property": "electric field gradients and quadrupole couplings", "method": {"name": "r²SCAN", "program": "dft", "known_error": "These runs use's own PAW data, which differ from the ground state's."}, "notes": ["The gradients are for atoms at rest. Vzz is the tensor's principal value of largest size. A coupling is the size of eQVzz/h, for the isotope's tabulated quadrupole moment Q (Stone, IAEA, INDC(NDS)-0833, 2021). A site's number counts its element's sites in the structure's order.", "Spin–orbit coupling is left out, which can move the gradients at and beside Tl and Au. In our tests it moved some heavy elements' by next to nothing, and Bi's in Bi₂Se₃ by over half.", "We haven't compared a gradient at Tl1 and Tl2 with measurement, so the known error doesn't cover it."], "caution": "Some of these results are doubtful; see the notes after them.", "structure": {"cell": {"a": 3.526, "b": 5.57, "c": 7.13, "alpha": 89.91, "beta": 101.6, "gamma": 90.67}, "sites": [["Tl", "1a", 0, 0, 0], ["Tl", "2i", 0.3749, 0.475, 0.7321], ["Au", "1b", 0, 0, 0.5], ["O", "2i", 0.1127, 0.8083, 0.282], ["O", "2i", 0.186, 0.3152, 0.4161], ["O", "2i", 0.4752, 0.7451, 0.9582]], "relaxed_in": "r²SCAN", "starting_structure": "a calculated one, made by putting other elements into a structure from the Materials Project or the Crystallography Open Database and relaxing it with the learned potential PET-OMat"}, "values": {"sites": {"Tl1": {"Vzz_1e21_V_per_m2": 22.1, "asymmetry": 0.16}, "Tl2": {"Vzz_1e21_V_per_m2": -21.0, "asymmetry": 0.28}, "Au": {"Vzz_1e21_V_per_m2": 9.97, "asymmetry": 0.53, "Vzz_axis": "at 88° to its shortest bond (to O)", "isotope": "197Au", "quadrupole_coupling_size_MHz": 132, "highest_NQR_line_MHz": 69.0}, "O1": {"Vzz_1e21_V_per_m2": 8.99, "asymmetry": 0.33, "isotope": "17O", "quadrupole_coupling_size_MHz": 5.57, "highest_NQR_line_MHz": 1.64}, "O2": {"Vzz_1e21_V_per_m2": 10.9, "asymmetry": 0.36, "isotope": "17O", "quadrupole_coupling_size_MHz": 6.75, "highest_NQR_line_MHz": 1.98}, "O3": {"Vzz_1e21_V_per_m2": 5.17, "asymmetry": 0.9, "isotope": "17O", "quadrupole_coupling_size_MHz": 3.2, "highest_NQR_line_MHz": 0.861}}}, "ground_state": {"method": "r²SCAN", "program": "dft", "energy_above_hull_meV_per_atom": 24, "magnetic_order": "none"}, "notes_on_the_results": {"notes": ["By Löwdin's projections in the DFT code, Au's d orbitals hold 9.00 electrons, and dxy + dx²−y² − (dxz + dyz)/2 − dz² is −0.70, with z along the axis of Vzz. These counts move charge from anions to cations, so they compare only between sites with like neighbours, and to about 0.03 electron. A positive imbalance makes Vzz more positive, but uneven p orbitals, which aren't counted, often outweigh it.", "The gradient at Au is less sure than the known error says. Those of linear gold(I) were 11 to 38% too small, and those of square-planar gold(III) up to 1.9 mm/s off, most of all where the measured one is near zero.", "At Tl1, Tl2, O1, O2 and O3, a coarser mesh of k-points may change the gradient by up to a quarter, or by 0.04 × 10²¹ V/m² where it is small.", "Where the asymmetry is near 1, Vzz's sign and axis say little.", "The remaining notes are on the crystal's structure and ground state.", "The ground state's bands, in r²SCAN, touch or overlap only slightly, and that functional can close a real gap."]}, "run_times": {"this_property": ["r²SCAN single point with electric field gradients (10 atoms, 2,916 k-points): 73 s on 16 vCPUs (Intel Xeon).", "r²SCAN single point with electric field gradients on a coarser k-mesh as a check (10 atoms, 1,372 k-points): 68 s on 4 vCPUs (Intel Xeon).", "r²SCAN single point (10 atoms, 700 k-points): 22 s on 16 vCPUs (Intel Xeon).", "Together these used 30 vCPU-minutes."]}}